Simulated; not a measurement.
{"formula": "W5O11(PO4)2", "space_group": "P2_1", "property": "band gap", "method": {"name": "HSE06, without phonons or spin–orbit coupling", "program": "dft", "known_error": "In our tests HSE06 left no gap in two magnets that are measured to have one of about 1 eV or more."}, "notes": ["The calculation keeps the crystal's symmetry, so it could miss a gap that needs orbitals or charges to order, or atoms to pair.", "Spin–orbit coupling, which is left out, can open a gap in a partly filled 4d or 5d shell.", "The remaining notes are on the crystal's structure and ground state.", "The magnetic orders were compared without spin–orbit coupling, which is strong on W, and can change which is lowest.", "r²SCAN+U can choose the wrong magnetic order, or give one to a crystal that really has none.", "A U can give moments to a compound with one d electron that really has none, as it does the metal SrVO₃, and VO₂, whose ions really pair."], "caution": "Some of these results are doubtful; see the notes after them.", "structure": {"cell": {"a": 6.596, "b": 5.308, "c": 20.656, "beta": 96.08}, "sites": [["W", "2a", 0.0277, 0, 0.1112], ["W", "2a", 0.0397, 0.4858, 0.6084], ["W", "2a", 0.3222, 0.9972, 0.9647], ["W", "2a", 0.3505, 0.9841, 0.5376], ["W", "2a", 0.3888, 0.497, 0.1834], ["P", "2a", 0.2477, 0.4752, 0.3407], ["P", "2a", 0.2891, 0.5072, 0.765], ["O", "2a", 0.1129, 0.4986, 0.8077], ["O", "2a", 0.1123, 0.6901, 0.3595], ["O", "2a", 0.1227, 0.7766, 0.9194], ["O", "2a", 0.1477, 0.2189, 0.3489], ["O", "2a", 0.1468, 0.9872, 0.4652], ["O", "2a", 0.1624, 0.2766, 0.9277], ["O", "2a", 0.1774, 0.9989, 0.0399], ["O", "2a", 0.1794, 0.7585, 0.5827], ["O", "2a", 0.1951, 0.7202, 0.15], ["O", "2a", 0.2022, 0.4758, 0.6939], ["O", "2a", 0.2126, 0.2641, 0.5745], ["O", "2a", 0.2323, 0.2246, 0.1584], ["O", "2a", 0.2817, 0.5072, 0.2693], ["O", "2a", 0.3967, 0.7621, 0.772], ["O", "2a", 0.4367, 0.2908, 0.7823], ["O", "2a", 0.4533, 0.4846, 0.3824], ["O", "2a", 0.47, 0.9953, 0.8873], ["O", "2a", 0.4792, 0.719, 0.9959], ["O", "2a", 0.4834, 0.7081, 0.5038]], "relaxed_in": "r²SCAN+U (U = 3 eV on W)", "starting_structure": "a measured one from the Crystallography Open Database"}, "values": {"band_gap_eV": 0.0}, "ground_state": {"method": "r²SCAN+U", "program": "dft", "energy_above_hull_meV_per_atom": 0, "band_gap_eV": 0.0, "band_gap_with_spin_orbit_eV": 0.0, "magnetic_order": "ferrimagnetic", "kind_of_order_is_decided_in_this_method": false}, "notes_on_the_results": {"notes": ["Those differ slightly, which adds to the error of any difference between the runs, and can by itself fail a check.", "Neither spin has a gap at the Fermi level in HSE06.", "The moments change markedly in HSE06: one on W is 0.06 μB, against 0.36 μB in r²SCAN+U.", "The remaining notes are on the crystal's structure and ground state.", "The magnetic order is undecided, since the lowest states are too close to rank with confidence.", "The ground state's Fermi level lies about 1.0 eV above a gap of about 1.3 eV, with 4 electrons between them for every 52 atoms.", "The crystal comes out as a metal with its U, which suits insulators: a U favours moments, and an order of charges or orbitals that would open a gap can be missed."]}, "run_times": {"this_property": ["HSE06 single point with band energies, 2 runs (52 atoms, 18 k-points, bands at 10 k-points, spin-polarised): 3.1 to 4.0 min each on 32 vCPUs (AMD EPYC).", "PBEsol+U single point, with its SCF unconverged, 2 runs (52 atoms, 9 k-points, spin-polarised): 7.3 to 15 min each on 4 vCPUs (AMD EPYC).", "PBEsol+U single point (52 atoms, 9 k-points, spin-polarised): 2.4 min on 16 vCPUs (AMD EPYC).", "PBEsol+U search for the lowest filling of the orbitals (52 atoms, 9 k-points, spin-polarised, light settings): 7.8 min on 16 vCPUs (AMD EPYC).", "PBEsol+U single point (52 atoms, 9 k-points, spin-polarised): 45 s on 4 vCPUs (AMD EPYC).", "Together these used 8.1 vCPU-hours."]}}